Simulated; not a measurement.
{"formula": "Cs2Bi2PaTe6", "space_group": "C2/m", "property": "band gap", "method": {"name": "HSE06, without phonons or spin–orbit coupling", "program": "dft", "known_error": "We have no test on such magnets, and in our tests on four magnetic dioxides of actinides HSE06 missed the measured gap by 0.3 eV on average."}, "notes": ["Whether the gap is direct is judged in the zone of the magnetic cell, which is twice as large as the crystal's primitive cell and folds its bands.", "Spin–orbit coupling, which is left out, may narrow this gap.", "In our tests on 266 insulators with bismuth, it took 0.45 eV off the gap in the median, and up to 1.7.", "HSE06 with spin–orbit coupling isn't set up here for magnets.", "The remaining notes are on the crystal's structure and ground state.", "Few compounds of Pa have been made, so a missing competing phase is likelier than usual.", "A partly filled 5f shell has several states in r²SCAN, and a calculation can end in one that is up to 0.1 eV per atom above the lowest, with another gap and another ranking of the magnetic orders.", "The ground state's band edges weren't searched for again with spin–orbit coupling, so its gap with that may be too wide. The ground state's two gaps alone don't show whether spin–orbit coupling has inverted the bands.", "r²SCAN+rVV10 can choose the wrong magnetic order, or give one to a crystal that really has none."], "caution": "The crystal's structure or ground state is in some doubt; see the notes after the results.", "values": {"band_gap_eV": 2.31, "gap_type": "direct", "least_direct_gap_eV": 2.31, "band_gap_with_spin_orbit_eV": null}, "structure": {"cell": {"a": 7.777, "b": 13.489, "c": 9.458, "beta": 106.33}, "sites": [["Cs", "4g", 0, 0.1671, 0], ["Bi", "4h", 0, 0.331, 0.5], ["Pa", "2c", 0, 0, 0.5], ["Te", "4i", 0.2659, 0, 0.3081], ["Te", "8j", 0.2326, 0.1636, 0.6941]], "relaxed_in": "r²SCAN+rVV10", "starting_structure": "a calculated one from the Alexandria database"}, "ground_state": {"method": "r²SCAN+rVV10", "program": "dft", "energy_above_hull_meV_per_atom": 19, "band_gap_eV": 0.9, "band_gap_with_spin_orbit_eV": 0.26, "magnetic_order": "antiferromagnetic"}, "notes_on_the_results": {"notes": ["The remaining notes are on the crystal's structure and ground state.", "The ground state's moments on protactinium are the spins alone, without the orbital moments that spin–orbit coupling brings. The real moments on protactinium, and their order, may be quite different, or they may vanish."]}, "run_times": {"this_property": ["HSE06 single point with band energies, 2 runs (22 atoms, 6 k-points, bands at 7 k-points, spin-polarised): 24 to 26 min each on 32 vCPUs (Intel Xeon).", "PBEsol+U single point, 2 runs (22 atoms, 4 k-points, spin-polarised): 60 s to 2.4 min each on 4 vCPUs (Intel Xeon).", "PBEsol+U single point (22 atoms, 4 k-points, spin-polarised): 2.7 min on 16 vCPUs (Intel Xeon).", "PBEsol+U search for the lowest filling of the orbitals (22 atoms, 4 k-points, spin-polarised, light settings): 16 min on 4 vCPUs (Intel Xeon).", "Together these used 28 vCPU-hours."]}}